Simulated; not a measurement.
{"formula": "C28H26N4NiO10", "space_group": "P-1", "property": "refractive index and optical absorption", "method": {"name": "r²SCAN+rVV10 by independent particles, moved to HSE06's gap, without excitons, local fields, phonons or spin–orbit coupling", "program": "dft", "known_error": "We have no test on magnets, and in our tests on 54 other crystals with direct gaps over 1.2 eV, it missed the refractive index measured below the gap by 3% on average."}, "notes": ["In a magnet one shift for all transitions is crude, and those within an ion's own shell, which colour many such crystals, are missing.", "The onsets share the error of HSE06's gap. In our tests on 44 magnetic insulators of 3d metals, HSE06 missed the measured gap, mostly an edge of absorption, by 0.7 eV on average, and was usually too wide.", "Coordinates of k are in the reciprocal axes of the conventional cell.", "The remaining notes are on the crystal's structure and ground state.", "Without a U, the gap in r²SCAN+rVV10 of a compound with moments on an open d shell can be several times too narrow.", "r²SCAN+rVV10 can choose the wrong magnetic order, or give one to a crystal that really has none."], "caution": "Some of these results are doubtful; see the notes after them.", "structure": {"cell": {"a": 7.745, "b": 9.528, "c": 9.771, "alpha": 76.6, "beta": 71.56, "gamma": 85.95}, "sites": [["N", "2i", 0.002, 0.912, 0.2113], ["N", "2i", 0.3295, 0.8658, 0.5629], ["H", "2i", -0.0093, 0.5161, 0.1826], ["H", "2i", 0.0162, 0.7444, 0.6065], ["H", "2i", 0.195, 0.6464, 0.2648], ["H", "2i", 0.2476, 0.2986, 0.4712], ["H", "2i", 0.2487, 0.1879, 0.727], ["H", "2i", 0.2215, 0.8347, 0.8914], ["H", "2i", 0.254, 1.0005, 0.1689], ["H", "2i", 0.2307, 0.8043, 0.6448], ["H", "2i", 0.3247, 0.4811, 0.7498], ["H", "2i", 0.3557, 0.9667, 0.844], ["H", "2i", 0.3833, 0.6587, 0.8525], ["H", "2i", 0.4155, 0.2125, 0.0616], ["H", "2i", 0.4284, 0.9045, 0.5935], ["Ni", "1a", 0, 0, 0], ["C", "2i", 0.0139, 0.7925, 0.4952], ["C", "2i", 0.0604, 0.2676, 0.0866], ["C", "2i", 0.1281, 0.4788, 0.1753], ["C", "2i", 0.1338, 0.2325, 0.5474], ["C", "2i", 0.1355, 0.1705, 0.6901], ["C", "2i", 0.1448, 0.9352, 0.2521], ["C", "2i", 0.1566, 0.8787, 0.3933], ["C", "2i", 0.1897, 0.3549, 0.1199], ["C", "2i", 0.2403, 0.5506, 0.2218], ["C", "2i", 0.3195, 0.9176, 0.4271], ["C", "2i", 0.3668, 0.3062, 0.1076], ["C", "2i", 0.4156, 0.498, 0.2147], ["C", "2i", 0.4627, 0.4327, 0.7317], ["C", "2i", 0.4786, 0.3771, 0.1561], ["O", "2i", 0.107, 0.7197, 0.8475], ["O", "2i", 0.1267, 0.1834, 0.0008], ["O", "2i", 0.2597, 0.9135, 0.9268], ["O", "2i", 0.4373, 1.0001, 0.3306], ["O", "2i", 0.4955, 0.6679, 0.329]], "relaxed_in": "r²SCAN+rVV10", "starting_structure": "a measured one from the Crystallography Open Database"}, "values": {"refractive_index_at_long_wavelengths": 1.72, "electronic_permittivity": 2.96, "refractive_index_at_589_nm": 1.76, "refractive_index_at_589_nm_by_polarisation": {"at 39° from b": 1.65, "at 49° from c": 1.71, "at 34° from a": 1.92}, "birefringence_at_long_wavelengths": 0.238, "birefringence_at_589_nm": 0.269, "abbe_number": 25, "onset_of_direct_absorption_at_1_per_μm_eV": 3.61, "onset_above_band_gap_eV": 0.01, "onset_of_direct_absorption_at_10_per_μm_eV": 5.03, "direct_absorption_at_589_nm_per_μm": 0, "efficiency_of_an_ideal_solar_cell_0.5_μm_thick_by_direct_absorption_percent": 0.5}, "ground_state": {"method": "r²SCAN+rVV10", "program": "dft", "energy_above_hull_meV_per_atom": 183, "magnetic_order": "ferromagnetic", "kind_of_order_is_decided_in_this_method": false}, "notes_on_the_results": {"notes": ["Every transition is moved up by 1.57 eV, which makes the least direct gap 3.61 eV, as in HSE06. That is also its band gap, to within 0.02 eV.", "The transition across r²SCAN+rVV10's least direct gap, at a point near k = (0.26, 0.47, 0.37), is weak: its Kane energy 2|p|²/m is 0.04 eV, as a mean over polarisations. The first transition at that point whose mean Kane energy is 1 eV or more lies 1.61 eV higher.", "Some polarisation reaches 1 per μm at 3.61 eV, but from 3.86 to 4.12 eV none does, and only at 4.91 eV do they all. The first polarisation lies at 35° from b and the last at 46° from b, 73° apart. In between, the strongest absorption falls back to 0.01 per μm, at 3.90 eV.", "Up to 11 eV, the mean ε₂, smoothed by 0.1 eV, has 7 peaks, of which the lowest in energy and the most prominent are 0.27 at 4.3 eV, 3.0 at 5.7 eV, 3.4 at 6.8 eV and 1.5 at 8.8 eV.", "A weaker band lies below the main absorption, and the onset at 1 per μm may be either's.", "The remaining notes are on the crystal's structure and ground state.", "The magnetic order is undecided, since the lowest states are too close to rank with confidence. The spins lie 7.7 Å or more apart and hardly couple, so they would be paramagnetic at all but the lowest temperatures."]}, "run_times": {"this_property": ["HSE06 single point with band energies (69 atoms, 12 k-points, bands at 8 k-points, spin-polarised): 4.5 min on 32 vCPUs (Intel Xeon).", "r²SCAN+rVV10 single point with independent-particle optics (69 atoms, 72 k-points, 287 bands, k·p interpolation between the k-points, spin-polarised): 4.0 min on 16 vCPUs (Intel Xeon).", "r²SCAN+rVV10 single point with independent-particle optics (69 atoms, 72 k-points, 1 k-point for the optics, 94 empty bands, spin-polarised): 2.2 min on 16 vCPUs (AMD EPYC).", "Together these used 4.1 vCPU-hours."]}}